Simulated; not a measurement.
{"formula": "SnTaNbO6", "space_group": "P-31c", "property": "spin–orbit splittings at the band edges", "method": {"name": "r²SCAN with spin–orbit coupling", "program": "dft", "known_error": "In our tests on 11 semiconductors with no atom heavier than tellurium, r²SCAN's split-off energies were typically 5% under the measured ones (in Carrier and Wei, arXiv:cond-mat/0403409), while its gaps are usually too narrow, and its spin splittings have had only one test against measurement (Sakano et al., arXiv:1205.3005)."}, "notes": ["The bands, and so the gap, were made self-consistent with spin–orbit coupling, with no atom moved.", "The crystal has an inversion, which with time reversal keeps every level twofold, so no band's spins are split.", "The remaining notes are on the crystal's structure and ground state.", "The gap in r²SCAN is typically 20 to 30% too narrow, by our tests."], "values": {"r²SCAN_gap_without_the_coupling_eV": 1.68, "r²SCAN_gap_with_the_coupling_eV": 1.67, "valence_top_at": "Γ", "conduction_bottom_at": "M", "valence_spin_splitting_meV": 0, "valence_spin_splitting_coefficient_α_eV_Å": 0, "conduction_spin_splitting_meV": 0, "conduction_spin_splitting_coefficient_α_eV_Å": 0}, "structure": {"cell": {"a": 5.313, "c": 10.316}, "sites": [["Sn", "2b", 0, 0, 0], ["Ta", "2c", "1/3", "2/3", 0.25], ["Nb", "2d", "2/3", "1/3", 0.25], ["O", "12i", 0.0005, 0.3788, 0.1441]], "relaxed_in": "r²SCAN", "starting_structure": "a calculated one from the Alexandria database"}, "ground_state": {"method": "r²SCAN", "program": "dft", "energy_above_hull_meV_per_atom": 96, "magnetic_order": "none"}, "notes_on_the_results": {"notes": ["Without the coupling, neither edge is a threefold level that lies clear of the other bands, so no split-off energy is given."]}, "run_times": {"this_property": ["r²SCAN+SOC single point with band energies (18 atoms, 48 k-points, with a search for the band edges over many further k-points): 15 s on 16 vCPUs (AMD EPYC)."]}}